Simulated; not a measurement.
{"formula": "La2Pt3GaAl4", "space_group": "P-4m2", "property": "orbital make-up of the electronic states", "method": {"name": "r²SCAN, with Löwdin's projections of the states", "program": "our DFT code", "known_error": "In our tests on 61 crystals, our DFT code and VASP agreed within 0.05 eV on a centre and 1 point on a share nine times in ten, but another choice of orbitals often changes a share by 10 to 60% of itself, and typically moves a centre by 0.1 eV, or by 0.3 for an early metal's d and 0.7 for a metal's p."}, "notes": ["Our DFT code projects the states on free atoms' orbitals, made orthogonal by Löwdin's method, and our own script averages over energy, so counts and shares are approximate.", "A shell's centre is the mean energy of the middle 80% of its filled states, over all its element's atoms, and its marks are the means around their 10% and 90% points. Its count includes its share of the bonds, so a formally empty shell has one too.", "Energies are from the Fermi level, and states are counted down to −12 eV, or −17 for La 5d, Ga 4s, Ga 4p and Al 3p. A shell may have gaps between its marks, so its centre is a mean and needn't be a level. Weight in a distant band can pull a mark far out, and the centre too.", "Densities of states are of both spins, and are converged to about 5%, except beside narrow peaks and in dips. Those at the Fermi level are averaged over about 0.1 eV, so beside a steep edge they take in its tail.", "The rest of the states lies in shells that aren't named, such as most elements' outer s, or in no orbital, as between the atoms. Most metals' empty p shells aren't projected on, so their neighbours' counts and shares take in part of that weight.", "The d shell of La is wide enough to take in part of the neighbours' states, so its weight in the filled states and at the Fermi level can be too high.", "The f shell of La is empty in the free atom, so its count is mixed in from other states, and its weight in the filled states and at the Fermi level depends much on the projection.", "These states are calculated without spin–orbit coupling, which would split Pt 5d."], "structure": {"cell": {"a": 4.35, "c": 10.423}, "sites": [["La", "2g", 0, 0.5, 0.2483], ["Pt", "1a", 0, 0, 0], ["Pt", "2g", 0, 0.5, 0.6268], ["Ga", "1b", 0.5, 0.5, 0], ["Al", "1c", 0.5, 0.5, 0.5], ["Al", "1d", 0, 0, 0.5], ["Al", "2g", 0, 0.5, 0.866]], "relaxed_in": "r²SCAN", "starting_structure": "a calculated one from the Alexandria database"}, "values": {"filled_shells": {"La 5d": {"electrons_per_atom": 2.1, "centre_eV": -2.44, "lower_mark_eV": -6.4, "upper_mark_eV": -0.2}, "La 4f": {"electrons_per_atom": 0.2, "centre_eV": -1.91, "lower_mark_eV": -4.7, "upper_mark_eV": -0.2}, "Pt 5d": {"electrons_per_atom": 9.0, "centre_eV": -3.68, "lower_mark_eV": -5.0, "upper_mark_eV": -2.2}, "Ga 4s": {"electrons_per_atom": 1.0, "centre_eV": -6.8, "lower_mark_eV": -9.1, "upper_mark_eV": -1.9}, "Ga 4p": {"electrons_per_atom": 2.3, "centre_eV": -3.28, "lower_mark_eV": -7.0, "upper_mark_eV": -0.7}, "Al 3p": {"electrons_per_atom": 2.1, "centre_eV": -3.2, "lower_mark_eV": -7.4, "upper_mark_eV": -0.3}}, "states_at_the_fermi_level_per_eV_per_atom": 0.63, "mean_states_per_eV_per_atom_in_ranges_from_the_fermi_level": {"−1.5 to 0 eV": 0.52, "−0.3 to 0 eV": 0.7, "0 to 0.3 eV": 0.54, "0 to 1.5 eV": 0.39}, "shares_at_the_fermi_level_percent": {"Al 3p": 37, "La 5d": 31, "Pt 5d": 13, "Ga 4p": 4, "La 4f": 3, "Ga 4s": 1, "the rest": 11}, "states_at_the_fermi_level_per_eV_per_atom_of_its_element": {"La 5d": 0.98, "La 4f": 0.095, "Pt 5d": 0.27, "Ga 4s": 0.042, "Ga 4p": 0.26, "Al 3p": 0.58}}, "ground_state": {"method": "r²SCAN", "program": "our DFT code", "energy_above_hull_meV_per_atom": 34, "magnetic_order": "none"}, "notes_on_the_results": {"notes": ["Within 1.5 eV of the Fermi level the density of states, per eV and atom and averaged over about 0.1 eV, is highest (0.74) at −0.20 eV. It stays above half of that from −1.98 to +0.72 eV, which reaches beyond those 1.5 eV. Within 1.5 eV of the Fermi level it is lowest (0.29) at +0.90 eV."]}, "run_times": {"this_property": ["Our DFT code, r²SCAN single point with density of states (10 atoms, 256 k-points, 1,575-point k-mesh for the density of states): 19 s on 16 vCPUs (AMD EPYC)."]}}